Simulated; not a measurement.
{"material": "amorphous SiO₂/largely crystalline HfO₂ with an oxide layer of 75% Mo and 25% Ta", "family": "dipole layers between amorphous silica and largely crystalline hafnia", "design": {"dopant": "Ta", "codopant": "Mo", "share": 75}, "added_cations_1e14_per_cm2": {"Mo": 5.44, "Ta": 1.81}, "method": "Learned potentials made this structure. NEP89 quenched the two films, and PET-MAD relaxed them, and then, with every mass set to 25 u, melted the middle of the stack at 5000 K, held it at 3200 K for 4.5 ps, cooled it to 1400 K in 9 ps and then to 100 K, and relaxed it. r²SCAN at 500 eV (PAW, Γ point, dipole correction) then relaxed it for up to 12 steps, towards 0.12 eV/Å. Atoms tagged 0 stayed where the potentials put them, and those tagged 2 moved as one body. The undoped stacks' and crystalline oxides' values were calculated beforehand in the DFT code, with the same PAW files. A threshold shift is the vacuum step of a blank, which is the same stack with a layer of HfO₂, less this stack's.", "check_against_measurements": "This method missed its check: for six elements, differences between mean shifts were 0.32 V off, where 0.25 was allowed and predicting no change gives 0.44. That supports a large change's direction, and not its size. The other quantities are unchecked. No measured shift was compared for Mo.", "limits": "There is no silicon channel, gate metal or fixed charge, and the layer was put at the interface by hand. The potentials have no explicit long-range electrostatics. PET-MAD's energies favour large dipoles more than r²SCAN's do, so it probably exaggerates differences between layers. The slab's free faces can set its gap. The melt's height is fixed by an assumed volume for each oxide, which the added thickness mostly repeats.", "note": "This is one small glass. Its step scatters from glass to glass by 0.6 to 1.2 V, depending on the layer, so only the mean of many is a prediction. A state's shares are as the DFT code divides it among the atoms, and another division would give other shares.", "zero_of_the_shifts": "The blank only adds HfO₂ to HfO₂, which should shift nothing, yet its vacuum step lies 0.26 ± 0.05 V from that of the stack with no layer, for an unknown cause. So the zero of these shifts is unsure by about that much, and those from the blank were mostly more negative than the measured ones.", "threshold_shift_of_all_cells_V": {"mean": -0.42, "standard_error": 0.08, "cells": 127, "mean_from_the_stack_with_no_layer": -0.156}, "r2SCAN": {"vacuum_step_hafnia_less_silica_eV": -0.34, "slab_gap_eV": 1.875, "highest_filled_state_shares": {"O": 0.96, "Si": 0.0, "Hf": 0.04, "Mo": 0.0, "Ta": 0.0}, "lowest_empty_state_shares": {"O": 0.39, "Si": 0.03, "Hf": 0.0, "Mo": 0.59, "Ta": 0.0}, "threshold_shift_V": -1.283, "largest_force_left_eV_per_angstrom": 0.408, "dopants": {"Mo": {"effective_coordination_number": 4.12, "oxygen_bond_angstrom": 1.804, "share_of_its_oxygens_on_Si": 0.24, "share_of_its_oxygens_on_Hf": 0.45}, "Ta": {"effective_coordination_number": 5.95, "oxygen_bond_angstrom": 1.978, "share_of_its_oxygens_on_Si": 0.0, "share_of_its_oxygens_on_Hf": 0.83}}, "Si_O_Si_bridges": 44, "oxygens_on_one_Si": 8, "O_O_bonds": 0}, "structure_from_the_learned_potentials": {"cell_angstrom": [10.5, 10.5, 30.0], "elements": "O Si O Si O O O Si Si Si Si O O O O O O O Si O O O O O O O O Si Si O O O Si Si Si Si O O O O O Si O Si Si O O Si O O O Si Si Si O O Si O O O O O O O O O O Si Si O O Si O O O O Hf O Hf O Hf O O O O O O O Hf O O O O Hf O Hf Hf Hf Hf Hf O O O O O O O O Hf Hf O O O O O O O O Hf Hf O O Hf O Hf O O Hf O Hf O Hf O O Hf O Hf O Hf Hf O Hf O O O O O O O O O O O Mo Mo O Mo O O Ta O Mo Mo O Ta O O O O O Mo O O O O", "tags": "1110001101110111100011001101110100101100111100011110000000010000010000011221121111111212211212212211222212111121112221121222222221121121221211221111111111111111111111111111111", "positions_angstrom": [[8.16, 5.526, 12.169], [1.141, 0.329, 11.588], [6.53, 2.502, 9.516], [8.991, 2.382, 6.103], [5.299, 9.043, 7.003], [9.316, 6.219, 5.017], [2.286, 0.964, 12.593], [8.906, 1.664, 11.086], [4.609, 7.704, 7.586], [1.762, 5.657, 10.734], [7.127, 3.755, 10.337], [1.847, 0.169, 10.143], [9.418, 9.768, 7.365], [10.388, 1.337, 11.634], [7.178, 5.085, 9.414], [3.263, 6.001, 11.292], [4.422, 5.109, 9.228], [3.86, 3.095, 7.891], [1.38, 1.75, 6.462], [6.755, 5.609, 5.01], [3.395, 2.15, 10.236], [4.517, 7.636, 9.227], [10.026, 8.776, 5.016], [5.055, 3.831, 5.751], [8.631, 3.254, 10.834], [8.723, 0.972, 9.629], [8.08, 2.36, 7.457], [4.517, 6.358, 10.275], [9.541, 5.839, 11.38], [9.696, 7.413, 11.729], [10.437, 7.407, 7.215], [7.178, 1.227, 16.178], [5.292, 5.45, 5.684], [2.692, 6.386, 6.034], [2.748, 1.04, 9.138], [8.342, 5.941, 8.643], [5.788, 6.534, 11.254], [9.537, 5.714, 9.727], [0.071, 2.704, 6.376], [8.96, 0.892, 5.399], [1.936, 4.538, 9.54], [0.313, 8.211, 10.905], [0.526, 5.162, 11.706], [8.573, 0.998, 15.438], [9.948, 10.167, 5.867], [8.339, 5.241, 7.202], [8.464, 3.611, 5.184], [7.524, 1.512, 8.689], [8.276, 10.404, 14.223], [1.377, 7.176, 10.271], [5.171, 0.646, 12.047], [4.161, 2.634, 6.369], [5.199, 0.071, 7.518], [8.218, 5.172, 5.583], [0.951, 0.298, 5.864], [2.693, 2.35, 5.697], [10.4, 7.28, 5.584], [2.547, 5.174, 7.128], [3.906, 0.121, 8.496], [10.206, 8.921, 9.595], [8.208, 7.57, 8.484], [5.4, 6.366, 7.05], [3.919, 6.022, 5.0], [6.625, 0.3, 8.225], [1.715, 1.569, 8.026], [6.189, 4.024, 11.63], [4.995, 1.237, 6.391], [9.597, 8.398, 8.215], [3.162, 4.442, 8.455], [3.12, 7.67, 6.928], [1.366, 6.71, 5.183], [6.516, 5.504, 12.293], [1.118, 9.734, 17.588], [1.861, 9.742, 24.996], [1.862, 6.244, 25.0], [3.083, 6.234, 16.971], [1.52, 2.742, 19.557], [1.859, 2.741, 24.996], [3.978, 7.917, 17.458], [0.046, 6.389, 21.407], [2.408, 0.721, 16.957], [4.139, 1.76, 16.615], [2.917, 9.721, 21.177], [7.25, 8.017, 19.914], [5.493, 9.792, 21.095], [4.266, 4.494, 22.986], [5.449, 6.302, 21.359], [9.515, 4.499, 22.985], [3.012, 7.992, 24.571], [3.618, 9.66, 16.408], [2.886, 6.093, 21.024], [9.519, 7.991, 22.987], [0.478, 4.382, 19.388], [3.008, 0.992, 24.568], [6.786, 0.994, 23.183], [3.849, 7.765, 20.853], [0.426, 9.742, 23.466], [5.676, 6.243, 23.47], [4.048, 0.952, 20.839], [9.184, 7.938, 20.874], [9.512, 0.998, 22.983], [1.541, 4.494, 23.182], [9.552, 9.746, 24.934], [9.55, 2.746, 24.936], [5.441, 2.588, 21.344], [9.554, 6.243, 24.942], [0.812, 9.317, 11.982], [6.771, 5.922, 17.721], [1.444, 9.722, 19.719], [9.749, 4.612, 20.85], [6.79, 4.495, 23.18], [9.355, 2.298, 14.819], [8.306, 5.938, 20.339], [9.705, 7.86, 16.35], [4.262, 0.993, 22.986], [7.113, 6.243, 24.999], [4.303, 9.744, 24.944], [9.62, 0.227, 16.389], [3.181, 4.297, 16.972], [8.257, 0.994, 24.568], [5.062, 4.425, 16.168], [4.303, 6.241, 24.939], [8.262, 7.993, 24.57], [1.546, 7.993, 23.18], [3.008, 4.491, 24.57], [7.11, 2.745, 24.997], [6.793, 7.992, 23.182], [5.672, 2.745, 23.47], [7.112, 9.742, 24.997], [9.385, 1.027, 20.881], [0.18, 2.724, 21.367], [5.674, 9.742, 23.471], [2.898, 2.697, 21.065], [2.769, 0.817, 19.112], [0.423, 2.744, 23.467], [3.288, 4.059, 18.942], [8.26, 4.494, 24.569], [1.537, 0.993, 23.179], [5.426, 0.326, 16.467], [0.425, 6.244, 23.47], [1.391, 4.291, 15.591], [4.032, 4.484, 20.868], [4.268, 7.999, 22.989], [4.3, 2.743, 24.938], [5.593, 9.495, 18.048], [0.173, 9.731, 21.365], [0.265, 1.024, 19.452], [8.124, 9.367, 18.045], [5.82, 4.419, 19.789], [8.222, 9.812, 21.062], [4.912, 7.191, 19.135], [1.305, 1.377, 15.435], [5.61, 10.327, 14.465], [6.71, 2.667, 19.614], [6.811, 10.344, 13.121], [5.501, 1.182, 19.289], [0.33, 2.902, 15.926], [4.047, 3.067, 13.035], [1.772, 2.677, 17.468], [6.558, 6.215, 19.483], [2.768, 8.306, 19.091], [3.83, 1.775, 12.006], [9.772, 9.152, 17.411], [6.874, 8.818, 12.455], [6.772, 9.899, 19.582], [7.018, 3.146, 18.045], [7.876, 5.474, 15.498], [7.719, 1.114, 12.032], [5.547, 7.408, 16.02], [8.218, 3.045, 20.661], [6.225, 5.762, 15.686], [10.249, 8.422, 19.219], [9.817, 3.162, 17.255], [7.871, 1.015, 19.437], [5.927, 5.688, 13.767]]}, "structure_after_r2SCAN": {"cell_angstrom": [10.5, 10.5, 30.0], "elements": "O Si O Si O O O Si Si Si Si O O O O O O O Si O O O O O O O O Si Si O O O Si Si Si Si O O O O O Si O Si Si O O Si O O O Si Si Si O O Si O O O O O O O O O O Si Si O O Si O O O O Hf O Hf O Hf O O O O O O O Hf O O O O Hf O Hf Hf Hf Hf Hf O O O O O O O O Hf Hf O O O O O O O O Hf Hf O O Hf O Hf O O Hf O Hf O Hf O O Hf O Hf O Hf Hf O Hf O O O O O O O O O O O Mo Mo O Mo O O Ta O Mo Mo O Ta O O O O O Mo O O O O", "tags": "1110001101110111100011001101110100101100111100011110000000010000010000011221121111111212211212212211222212111121112221121222222221121121221211221111111111111111111111111111111", "positions_angstrom": [[8.198, 5.493, 12.121], [1.2, 0.356, 11.567], [6.537, 2.512, 9.501], [8.991, 2.382, 6.103], [5.299, 9.043, 7.003], [9.316, 6.219, 5.017], [2.383, 0.937, 12.548], [9.003, 1.768, 11.05], [4.609, 7.704, 7.586], [1.779, 5.668, 10.734], [7.15, 3.772, 10.297], [1.867, 0.141, 10.114], [9.418, 9.768, 7.365], [10.503, 1.435, 11.533], [7.156, 5.12, 9.402], [3.276, 5.993, 11.292], [4.428, 5.093, 9.235], [3.86, 3.095, 7.891], [1.38, 1.75, 6.462], [6.755, 5.609, 5.01], [3.445, 2.107, 10.242], [4.553, 7.611, 9.232], [10.026, 8.776, 5.016], [5.055, 3.831, 5.751], [8.701, 3.327, 10.684], [8.704, 0.968, 9.666], [8.08, 2.36, 7.457], [4.545, 6.336, 10.296], [9.57, 5.838, 11.358], [9.719, 7.408, 11.727], [10.437, 7.407, 7.215], [8.134, 0.505, 16.048], [5.292, 5.45, 5.684], [2.692, 6.386, 6.034], [2.761, 1.044, 9.141], [8.342, 5.941, 8.643], [5.779, 6.476, 11.334], [9.556, 5.734, 9.702], [0.071, 2.704, 6.376], [8.96, 0.892, 5.399], [1.941, 4.546, 9.538], [0.323, 8.233, 10.915], [0.544, 5.159, 11.69], [9.43, 0.284, 15.13], [9.948, 10.167, 5.867], [8.339, 5.241, 7.202], [8.464, 3.611, 5.184], [7.528, 1.507, 8.695], [8.835, 10.066, 13.738], [1.402, 7.198, 10.296], [5.319, 0.833, 12.287], [4.161, 2.634, 6.369], [5.199, 0.071, 7.518], [8.218, 5.172, 5.583], [0.951, 0.298, 5.864], [2.693, 2.35, 5.697], [10.4, 7.28, 5.584], [2.547, 5.174, 7.128], [3.906, 0.121, 8.496], [10.214, 8.913, 9.589], [8.208, 7.57, 8.484], [5.4, 6.366, 7.05], [3.919, 6.022, 5.0], [6.625, 0.3, 8.225], [1.715, 1.569, 8.026], [6.236, 3.979, 11.613], [4.995, 1.237, 6.391], [9.597, 8.398, 8.215], [3.162, 4.442, 8.455], [3.12, 7.67, 6.928], [1.366, 6.71, 5.183], [6.567, 5.434, 12.331], [1.932, 9.289, 17.547], [2.754, 9.258, 24.983], [2.755, 5.76, 24.988], [3.833, 5.82, 16.956], [2.373, 2.263, 19.559], [2.752, 2.257, 24.984], [4.787, 7.453, 17.484], [0.915, 5.887, 21.384], [3.307, 0.252, 17.0], [5.046, 1.262, 16.657], [3.791, 9.256, 21.177], [8.18, 7.525, 19.821], [6.381, 9.296, 21.079], [5.159, 4.01, 22.974], [6.355, 5.831, 21.319], [10.408, 4.015, 22.973], [3.905, 7.508, 24.559], [4.494, 9.189, 16.448], [3.782, 5.626, 21.046], [10.412, 7.508, 22.974], [1.283, 3.862, 19.323], [3.901, 0.508, 24.556], [7.68, 0.51, 23.17], [4.732, 7.296, 20.859], [1.319, 9.258, 23.454], [6.57, 5.759, 23.458], [4.916, 0.47, 20.839], [10.084, 7.438, 20.842], [10.405, 0.514, 22.971], [2.434, 4.01, 23.169], [10.445, 9.262, 24.922], [10.443, 2.262, 24.924], [6.329, 2.117, 21.317], [10.447, 5.76, 24.93], [0.796, 9.365, 11.973], [7.562, 5.409, 17.644], [2.287, 9.242, 19.718], [10.608, 4.123, 20.828], [7.684, 4.011, 23.168], [10.269, 1.621, 14.686], [9.175, 5.426, 20.268], [10.61, 7.04, 16.598], [5.155, 0.509, 22.974], [8.006, 5.759, 24.987], [5.196, 9.26, 24.932], [10.426, -0.81, 15.786], [3.894, 3.885, 16.976], [9.15, 0.51, 24.556], [5.746, 3.953, 16.133], [5.196, 5.757, 24.927], [9.155, 7.509, 24.558], [2.439, 7.509, 23.168], [3.901, 4.007, 24.558], [8.003, 2.262, 24.985], [7.686, 7.508, 23.17], [6.566, 2.261, 23.458], [8.005, 9.258, 24.984], [10.256, 0.537, 20.88], [1.067, 2.243, 21.347], [6.567, 9.258, 23.459], [3.785, 2.218, 21.049], [3.64, 0.338, 19.113], [1.316, 2.26, 23.455], [4.1, 3.624, 18.937], [9.153, 4.01, 24.557], [2.43, 0.509, 23.167], [6.303, -0.181, 16.481], [1.318, 5.76, 23.458], [2.14, 3.753, 15.598], [4.909, 4.008, 20.853], [5.161, 7.515, 22.977], [5.193, 2.259, 24.926], [6.502, 9.013, 18.058], [1.056, 9.254, 21.361], [1.129, 0.54, 19.449], [9.089, 8.965, 18.003], [6.697, 3.932, 19.754], [9.109, 9.301, 21.063], [5.776, 6.719, 19.113], [2.159, 0.796, 15.452], [6.21, 9.982, 14.417], [7.569, 2.181, 19.602], [7.186, 10.316, 12.958], [6.375, 0.707, 19.273], [1.15, 2.283, 15.881], [3.952, 3.21, 12.976], [2.602, 2.184, 17.457], [7.425, 5.734, 19.433], [3.614, 7.828, 19.112], [3.912, 1.833, 12.033], [10.66, 8.559, 17.305], [7.067, 9.047, 11.868], [7.667, 9.405, 19.586], [7.864, 2.603, 18.007], [8.424, 5.035, 15.18], [7.882, 1.388, 12.149], [6.359, 7.048, 16.072], [9.086, 2.548, 20.647], [6.856, 5.354, 15.701], [11.139, 7.946, 19.215], [10.601, 2.342, 17.203], [8.733, 0.53, 19.466], [6.155, 5.515, 13.858]]}, "run_times": ["melt and quench of 2 cells with the learned potential PET-MAD, 64 runs (175 atoms): 2,414 to 6,155 s each on 4 vCPUs (AMD EPYC, Intel Xeon).", "r²SCAN relaxation, 128 runs (175 atoms): 132 to 1,248 s each on 16 vCPUs (AMD EPYC, Intel Xeon).", "HSE06 single point, 4 runs (175 atoms): 655 to 1,782 s each on 16 vCPUs (AMD EPYC, Intel Xeon)."]}